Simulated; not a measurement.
{"formula": "NaPO3", "space_group": "P2_1/c", "property": "spin–orbit splittings at the band edges", "method": {"name": "r²SCAN with spin–orbit coupling", "program": "dft", "known_error": "In our tests on 11 semiconductors with no atom heavier than tellurium, r²SCAN's split-off energies were typically 5% under the measured ones (in Carrier and Wei, arXiv:cond-mat/0403409), while its gaps are usually too narrow, and its spin splittings have had only one test against measurement (Sakano et al., arXiv:1205.3005)."}, "notes": ["The bands, and so the gap, were made self-consistent with spin–orbit coupling, with no atom moved.", "The crystal has an inversion, which with time reversal keeps every level twofold, so no band's spins are split.", "Coordinates of k are in the reciprocal axes of the conventional cell.", "The remaining notes are on the crystal's structure and ground state.", "A real form can lie above another if it is made at high pressure or temperature. DFT can also misrank two forms, as r²SCAN puts rutile above anatase, and hcp Co above bcc.", "The gap in r²SCAN is typically 20 to 30% too narrow, by our tests."], "caution": "The crystal's structure or ground state is in some doubt; see the notes after the results.", "values": {"r²SCAN_gap_without_the_coupling_eV": 6.12, "r²SCAN_gap_with_the_coupling_eV": 6.12, "valence_top_at": "near k = (0.5, 0.25, 0)", "conduction_bottom_at": "Γ", "valence_spin_splitting_meV": 0, "valence_spin_splitting_coefficient_α_eV_Å": 0, "conduction_spin_splitting_meV": 0, "conduction_spin_splitting_coefficient_α_eV_Å": 0}, "structure": {"cell": {"a": 7.624, "b": 5.978, "c": 13.127, "beta": 121.14}, "sites": [["Na", "4e", 0.1964, 0.07, 0.3041], ["Na", "4e", 0.1882, 0.6721, 0.5014], ["P", "4e", 0.2776, 0.1561, 0.596], ["P", "4e", 0.3418, 0.575, 0.311], ["O", "4e", 0.1543, 0.6479, 0.3105], ["O", "4e", 0.1805, 0.1446, 0.1157], ["O", "4e", 0.1911, 0.0636, 0.4746], ["O", "4e", 0.2858, 0.5536, 0.1748], ["O", "4e", 0.4549, 0.1273, 0.8784], ["O", "4e", 0.4812, 0.7026, 0.8492]], "relaxed_in": "r²SCAN", "starting_structure": "a measured one from the Crystallography Open Database"}, "ground_state": {"method": "r²SCAN", "program": "dft", "energy_above_hull_meV_per_atom": 7, "magnetic_order": "none"}, "notes_on_the_results": {"notes": ["Without the coupling, neither edge is a threefold level that lies clear of the other bands, so no split-off energy is given.", "The remaining notes are on the crystal's structure and ground state.", "The crystal lies 7 meV per atom above another structure of this formula, one from the Materials Project in space group P-1."]}, "run_times": {"this_property": ["r²SCAN+SOC single point with band energies (40 atoms, 18 k-points, with a search for the band edges over many further k-points): 21 s on 16 vCPUs (AMD EPYC)."]}}